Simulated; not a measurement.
{"formula": "CdFe2O4", "space_group": "Fd-3m", "property": "the band gap in LAK, TASK, mTASK or HLE17, semilocal stand-ins for a hybrid", "method": {"name": "a meta-GGA made for gaps, starting from the crystal as relaxed in r²SCAN+U (U = 2.5 eV on Fe)", "program": "VASP 6.6.1", "settings": {"functional": "HLE17"}, "run_in": "HLE17", "in_general": "Each meta-GGA is self-consistent on the ground state's structure and magnetic order, without spin–orbit coupling. In our tests against measured gaps, mean errors for s–p semiconductors and wide-gap insulators were: TASK +0.1 and −0.5 eV, mTASK +0.4 and +0.5, LAK −0.2 and −2.4, HLE17 −0.3 and −1.7, and r²SCAN −0.6 and −2.5. All were low for oxides with empty d shells, and TASK averaged −0.7 in oxides and fluorides. VASP gives the levels, and our own scripts find the band edges. Any check in GPAW calls Libxc through a wrapper of our own for LAK and HLE17, and makes some of its PAW files afresh.", "caveats": ["HLE17's authors scaled its exchange and correlation empirically, partly to match semiconductors' measured band gaps, and this crystal may have been among those used."]}, "values": {"band_gap_in_HLE17_in_eV": 1.62, "excess_of_the_least_direct_gap_over_the_band_gap_in_HLE17_in_eV": 0.06}, "structure": {"origin_choice": 2, "cell": {"a": 8.733}, "sites": [["Cd", "8a", 0.125, 0.125, 0.125], ["Fe", "16d", 0.5, 0.5, 0.5], ["O", "32e", 0.2673, 0.2673, 0.2673]], "relaxed_in": "r²SCAN+U (U = 2.5 eV on Fe)", "starting_structure": "a calculated one from the Materials Project"}, "notes_on_the_results": {"notes": ["Band gap in HLE17, by VASP, on the structure and in the magnetic order that r²SCAN+U gave: 1.62 eV, indirect. The least direct gap is 1.68 eV. That is in the zone of the magnetic cell, which is twice as large as the crystal's primitive cell and folds its bands.", "Band gap in r²SCAN+U itself, by our DFT code in the ground state: 2.40 eV, indirect.", "Moments within atomic spheres in HLE17: Fe 3.95 μB (r²SCAN+U has 4.02)."]}, "run_times": {"this_calculation": ["VASP, HLE17 ground state and band-edge search, including its r²SCAN start (28 atoms, 36 k-points, spin-polarised): 84 min on 16 vCPUs (AMD EPYC)."]}}